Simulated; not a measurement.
{"series": "recombinative desorption, as the cover of the other sites changes (reaction: CH₃* + H* → CH₄(g); crystal: Si; face: (001)-2×1 with rebonded SB steps; at the two atoms of the upper terrace's last dimer (Ge–CH₃ and Ge–H))", "what_changes": "the cover of the other sites", "about": "These values are gathered from the members' own records, and the series may have further members that aren't given here. A pair of members is compared in the methods that have both. The methods disagree on it if two put it in opposite orders, each by more than any stated margin, and it's otherwise too close to tell if one is within that margin. Signs are counted likewise. A percentage is null where the mean size is within the margin. Agreement between methods doesn't show that they're right.", "quantities": [{"quantity": "the barrier from the lowest earlier minimum on the surface to the saddle, in eV", "methods_and_checks": [{"for": ["H"], "about": "Plane-wave PAW DFT on slabs in the DFT code, with no zero-point terms. A learned potential proposed the structures, r²SCAN+rVV10 converged them, and any other method is a single point on those. This sort of step missed our check against measurements. Against 6 measured barriers to the desorption of H₂ from Si, Ge and diamond, and of HCl and HBr from Ge, with zero-point terms added and the lowest of our mechanisms for each, r²SCAN+rVV10 was off by 0.33 eV on average (15% of their mean size), and too high in 4. On the same structures the error was 0.34 eV (15%) in HSE06-D3(BJ), 0.43 eV (19%) in rev-vdW-DF2, 0.49 eV (21%) in RPBE. Of 8 differences over 0.3 eV between those cases, r²SCAN+rVV10 had the right sign in 8, and was off by 0.63 eV (39%) on average. Most of the references rest on desorption peaks with an assumed prefactor, and are uncertain by about 15%. The largest misses, on diamond, are each for one mechanism. RPBE has no dispersion term, so can put a state that dispersion binds, as it does a large adsorbed molecule, far too high. The methods' agreement is therefore also counted without it. A value “on a cluster” is a hybrid's on the slab, corrected to the named method on a cluster that is cut from it, and so isn't independent of that hybrid's."}, {"for": ["none"], "about": "Plane-wave PAW DFT on slabs in the DFT code, with no zero-point terms. A learned potential proposed the structures, r²SCAN+rVV10 converged them, and any other method is a single point on those. This sort of step missed our check against measurements. Against 6 measured barriers to the desorption of H₂ from Si, Ge and diamond, and of HCl and HBr from Ge, with zero-point terms added and the lowest of our mechanisms for each, r²SCAN+rVV10 was off by 0.33 eV on average (15% of their mean size), and too high in 4. On the same structures the error was 0.34 eV (15%) in HSE06-D3(BJ), 0.43 eV (19%) in rev-vdW-DF2, 0.49 eV (21%) in RPBE. Of 8 differences over 0.3 eV between those cases, r²SCAN+rVV10 had the right sign in 8, and was off by 0.63 eV (39%) on average. Most of the references rest on desorption peaks with an assumed prefactor, and are uncertain by about 15%. The largest misses, on diamond, are each for one mechanism. RPBE has no dispersion term, so can put a state that dispersion binds, as it does a large adsorbed molecule, far too high. The methods' agreement is therefore also counted without it."}], "members": [{"member": "H", "r²SCAN+rVV10": 2.36, "CCSD(T) on a cluster": 2.62, "HSE06-D3(BJ)": 2.41, "rev-vdW-DF2": 2.14, "RPBE": 2.18, "ωB97M-V on a cluster": 2.7}, {"member": "none", "note": "Its own record lists a doubt.", "r²SCAN+rVV10": 2.22, "HSE06-D3(BJ)": 2.24, "rev-vdW-DF2": 1.98, "RPBE": 2.01}], "agreement": {"margin": 0.03, "all methods but CCSD(T) on a cluster and RPBE and ωB97M-V on a cluster": {"on_each_member's_sign": {"agree": 2, "disagree": 0}, "on_each_pair's_order": {"agree": 1, "disagree": 0}}, "all methods": {"on_each_member's_sign": {"agree": 2, "disagree": 0}, "on_each_pair's_order": {"agree": 1, "disagree": 0}}, "HSE06-D3(BJ) against r²SCAN+rVV10": {"on_each_member's_sign": {"agree": 2, "disagree": 0}, "on_each_pair's_order": {"agree": 1, "disagree": 0}, "mean_difference": 0.035, "mean_absolute_difference_as_percent_of_the_mean_size": 1.5, "mean_absolute_difference_in_changes_between_members_as_percent_of_their_mean_size": 21.4}, "rev-vdW-DF2 against r²SCAN+rVV10": {"on_each_member's_sign": {"agree": 2, "disagree": 0}, "on_each_pair's_order": {"agree": 1, "disagree": 0}, "mean_difference": -0.23, "mean_absolute_difference_as_percent_of_the_mean_size": 10.0, "mean_absolute_difference_in_changes_between_members_as_percent_of_their_mean_size": 14.3}, "RPBE against r²SCAN+rVV10": {"on_each_member's_sign": {"agree": 2, "disagree": 0}, "on_each_pair's_order": {"agree": 1, "disagree": 0}, "mean_difference": -0.195, "mean_absolute_difference_as_percent_of_the_mean_size": 8.5, "mean_absolute_difference_in_changes_between_members_as_percent_of_their_mean_size": 21.4}}}, {"quantity": "the largest rise on the whole way from the reactants to the products, any desorption included, in eV", "methods_and_checks": [{"for": ["H"], "about": "Plane-wave PAW DFT on slabs in the DFT code, with no zero-point terms. A learned potential proposed the structures, r²SCAN+rVV10 converged them, and any other method is a single point on those. This sort of step missed our check against measurements. Against 6 measured barriers to the desorption of H₂ from Si, Ge and diamond, and of HCl and HBr from Ge, with zero-point terms added and the lowest of our mechanisms for each, r²SCAN+rVV10 was off by 0.33 eV on average (15% of their mean size), and too high in 4. On the same structures the error was 0.34 eV (15%) in HSE06-D3(BJ), 0.43 eV (19%) in rev-vdW-DF2, 0.49 eV (21%) in RPBE. Of 8 differences over 0.3 eV between those cases, r²SCAN+rVV10 had the right sign in 8, and was off by 0.63 eV (39%) on average. Most of the references rest on desorption peaks with an assumed prefactor, and are uncertain by about 15%. The largest misses, on diamond, are each for one mechanism. RPBE has no dispersion term, so can put a state that dispersion binds, as it does a large adsorbed molecule, far too high. The methods' agreement is therefore also counted without it. A value “on a cluster” is a hybrid's on the slab, corrected to the named method on a cluster that is cut from it, and so isn't independent of that hybrid's."}, {"for": ["none"], "about": "Plane-wave PAW DFT on slabs in the DFT code, with no zero-point terms. A learned potential proposed the structures, r²SCAN+rVV10 converged them, and any other method is a single point on those. This sort of step missed our check against measurements. Against 6 measured barriers to the desorption of H₂ from Si, Ge and diamond, and of HCl and HBr from Ge, with zero-point terms added and the lowest of our mechanisms for each, r²SCAN+rVV10 was off by 0.33 eV on average (15% of their mean size), and too high in 4. On the same structures the error was 0.34 eV (15%) in HSE06-D3(BJ), 0.43 eV (19%) in rev-vdW-DF2, 0.49 eV (21%) in RPBE. Of 8 differences over 0.3 eV between those cases, r²SCAN+rVV10 had the right sign in 8, and was off by 0.63 eV (39%) on average. Most of the references rest on desorption peaks with an assumed prefactor, and are uncertain by about 15%. The largest misses, on diamond, are each for one mechanism. RPBE has no dispersion term, so can put a state that dispersion binds, as it does a large adsorbed molecule, far too high. The methods' agreement is therefore also counted without it."}], "members": [{"member": "H", "r²SCAN+rVV10": 2.36, "CCSD(T) on a cluster": 2.62, "HSE06-D3(BJ)": 2.41, "rev-vdW-DF2": 2.14, "RPBE": 2.18, "ωB97M-V on a cluster": 2.7}, {"member": "none", "note": "Its own record lists a doubt.", "r²SCAN+rVV10": 2.22, "HSE06-D3(BJ)": 2.24, "rev-vdW-DF2": 1.98, "RPBE": 2.01}], "agreement": {"margin": 0.03, "all methods but CCSD(T) on a cluster and RPBE and ωB97M-V on a cluster": {"on_each_member's_sign": {"agree": 2, "disagree": 0}, "on_each_pair's_order": {"agree": 1, "disagree": 0}}, "all methods": {"on_each_member's_sign": {"agree": 2, "disagree": 0}, "on_each_pair's_order": {"agree": 1, "disagree": 0}}, "HSE06-D3(BJ) against r²SCAN+rVV10": {"on_each_member's_sign": {"agree": 2, "disagree": 0}, "on_each_pair's_order": {"agree": 1, "disagree": 0}, "mean_difference": 0.035, "mean_absolute_difference_as_percent_of_the_mean_size": 1.5, "mean_absolute_difference_in_changes_between_members_as_percent_of_their_mean_size": 21.4}, "rev-vdW-DF2 against r²SCAN+rVV10": {"on_each_member's_sign": {"agree": 2, "disagree": 0}, "on_each_pair's_order": {"agree": 1, "disagree": 0}, "mean_difference": -0.23, "mean_absolute_difference_as_percent_of_the_mean_size": 10.0, "mean_absolute_difference_in_changes_between_members_as_percent_of_their_mean_size": 14.3}, "RPBE against r²SCAN+rVV10": {"on_each_member's_sign": {"agree": 2, "disagree": 0}, "on_each_pair's_order": {"agree": 1, "disagree": 0}, "mean_difference": -0.195, "mean_absolute_difference_as_percent_of_the_mean_size": 8.5, "mean_absolute_difference_in_changes_between_members_as_percent_of_their_mean_size": 21.4}}}, {"quantity": "the reaction energy, in eV", "methods_and_checks": [{"for": ["H"], "about": "Plane-wave PAW DFT on slabs in the DFT code, with no zero-point terms. A learned potential proposed the structures, r²SCAN+rVV10 converged them, and any other method is a single point on those. This sort of step missed our check against measurements. Against 6 measured barriers to the desorption of H₂ from Si, Ge and diamond, and of HCl and HBr from Ge, with zero-point terms added and the lowest of our mechanisms for each, r²SCAN+rVV10 was off by 0.33 eV on average (15% of their mean size), and too high in 4. On the same structures the error was 0.34 eV (15%) in HSE06-D3(BJ), 0.43 eV (19%) in rev-vdW-DF2, 0.49 eV (21%) in RPBE. Of 8 differences over 0.3 eV between those cases, r²SCAN+rVV10 had the right sign in 8, and was off by 0.63 eV (39%) on average. Most of the references rest on desorption peaks with an assumed prefactor, and are uncertain by about 15%. The largest misses, on diamond, are each for one mechanism. RPBE has no dispersion term, so can put a state that dispersion binds, as it does a large adsorbed molecule, far too high. The methods' agreement is therefore also counted without it. A value “on a cluster” is a hybrid's on the slab, corrected to the named method on a cluster that is cut from it, and so isn't independent of that hybrid's."}, {"for": ["none"], "about": "Plane-wave PAW DFT on slabs in the DFT code, with no zero-point terms. A learned potential proposed the structures, r²SCAN+rVV10 converged them, and any other method is a single point on those. This sort of step missed our check against measurements. Against 6 measured barriers to the desorption of H₂ from Si, Ge and diamond, and of HCl and HBr from Ge, with zero-point terms added and the lowest of our mechanisms for each, r²SCAN+rVV10 was off by 0.33 eV on average (15% of their mean size), and too high in 4. On the same structures the error was 0.34 eV (15%) in HSE06-D3(BJ), 0.43 eV (19%) in rev-vdW-DF2, 0.49 eV (21%) in RPBE. Of 8 differences over 0.3 eV between those cases, r²SCAN+rVV10 had the right sign in 8, and was off by 0.63 eV (39%) on average. Most of the references rest on desorption peaks with an assumed prefactor, and are uncertain by about 15%. The largest misses, on diamond, are each for one mechanism. RPBE has no dispersion term, so can put a state that dispersion binds, as it does a large adsorbed molecule, far too high. The methods' agreement is therefore also counted without it."}], "members": [{"member": "H", "r²SCAN+rVV10": 1.11, "CCSD(T) on a cluster": 1.11, "HSE06-D3(BJ)": 1.11, "rev-vdW-DF2": 0.8, "RPBE": 0.52, "ωB97M-V on a cluster": 1.23}, {"member": "none", "note": "Its own record lists a doubt.", "r²SCAN+rVV10": 0.92, "HSE06-D3(BJ)": 0.9, "rev-vdW-DF2": 0.6, "RPBE": 0.31}], "agreement": {"margin": 0.03, "all methods but CCSD(T) on a cluster and RPBE and ωB97M-V on a cluster": {"on_each_member's_sign": {"agree": 2, "disagree": 0}, "on_each_pair's_order": {"agree": 1, "disagree": 0}}, "all methods": {"on_each_member's_sign": {"agree": 2, "disagree": 0}, "on_each_pair's_order": {"agree": 1, "disagree": 0}}, "HSE06-D3(BJ) against r²SCAN+rVV10": {"on_each_member's_sign": {"agree": 2, "disagree": 0}, "on_each_pair's_order": {"agree": 1, "disagree": 0}, "mean_difference": -0.01, "mean_absolute_difference_as_percent_of_the_mean_size": 1.0, "mean_absolute_difference_in_changes_between_members_as_percent_of_their_mean_size": 10.5}, "rev-vdW-DF2 against r²SCAN+rVV10": {"on_each_member's_sign": {"agree": 2, "disagree": 0}, "on_each_pair's_order": {"agree": 1, "disagree": 0}, "mean_difference": -0.315, "mean_absolute_difference_as_percent_of_the_mean_size": 31.0, "mean_absolute_difference_in_changes_between_members_as_percent_of_their_mean_size": 5.3}, "RPBE against r²SCAN+rVV10": {"on_each_member's_sign": {"agree": 2, "disagree": 0}, "on_each_pair's_order": {"agree": 1, "disagree": 0}, "mean_difference": -0.6, "mean_absolute_difference_as_percent_of_the_mean_size": 59.1, "mean_absolute_difference_in_changes_between_members_as_percent_of_their_mean_size": 10.5}}}]}